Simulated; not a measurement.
{"formula": "BaCrO4", "space_group": "Pnma", "property": "relaxed structure and ground state", "method": {"name": "optB88-vdW", "program": "VASP 6.6.1", "in_general": "The crystal is relaxed with density functional theory in VASP, a plane-wave PAW code, using optB88-vdW, a nonlocal van der Waals functional, with spin. DFT starts from a learned potential's guess (PET-MAD or PET-OMat) where that lies near the starting structure, and from the starting structure too where the guess goes far. A few collinear magnetic orders are tried wherever a moment survives, and the relaxation keeps the starting symmetry unless such an order lowers it. All this is at 0 K, for perfectly ordered crystals, without zero-point energy, spin–orbit coupling or a Hubbard U. VASP gives the energies, forces and stresses, and our own optimiser moves the atoms and the cell, with the stress corrected for the finite cutoff."}, "structure": {"cell": {"a": 9.098, "b": 5.545, "c": 7.328}, "sites": [["Ba", "4c", 0.1828, 0.25, 0.1571], ["Cr", "4c", 0.0593, 0.25, 0.693], ["O", "4c", 0.1877, 0.25, 0.5344], ["O", "4c", 0.3918, 0.25, 0.8917], ["O", "8d", 0.0812, 0.0077, 0.8233]], "relaxed_in": "optB88-vdW", "starting_structure": "a calculated one from the Materials Project", "before_relaxation": {"space_group": "Pnma", "cell": {"a": 9.153, "b": 5.537, "c": 7.364}, "sites": [["Ba", "4c", 0.1839, 0.25, 0.1549], ["Cr", "4c", 0.0573, 0.25, 0.6943], ["O", "4c", 0.1804, 0.25, 0.5324], ["O", "4c", 0.3895, 0.25, 0.8832], ["O", "8d", 0.0817, 0.0083, 0.8226]]}}, "values": {"volume_Å3_per_atom": 15.4, "density_g_per_cm3": 4.55, "formation_energy_eV_per_atom": -2.69, "band_gap_eV": 2.83, "least_direct_gap_eV": 2.85, "magnetic_order": "none"}, "notes_on_the_results": {"notes": ["Relaxed BaCrO₄: space group Pnma, 24 atoms in the primitive cell, 15.40 Å³ per atom, 4.55 g/cm³", "Neighbours: Ba has 12 O at 2.72 to 3.33 Å. Cr has 4 O (1 at 1.64, 1 at 1.65 and 2 at 1.66 Å) [CrO₄ tetrahedron]. O1 has 1 Cr at 1.65 Å and 3 Ba (1 at 2.77 and 2 at 3.14 Å). O2 has 1 Cr at 1.64 Å and 3 Ba (1 at 2.72 and 2 at 3.33 Å). O3 has 1 Cr at 1.66 Å and 3 Ba (1 at 2.80, 1 at 2.85 and 1 at 2.94 Å). The shortest Ba–Cr distance is 3.58 Å.", "Formation energy: −2.690 eV per atom, from bcc Ba (space group Im-3m), antiferromagnetic bcc Cr (space group Im-3m) and O₂ molecules.", "Magnetism: no moments survive from a start with parallel spins.", "Band gap (optB88-vdW): 2.83 eV, indirect, from the zone-boundary point k = (0.5, 0, 0.5) to Γ. The least direct gap is 2.85 eV, at Γ. Here k is in the reciprocal axes of the conventional cell."]}, "run_times": {"this_calculation": ["VASP, optB88-vdW single point, 2 runs (24 atoms): 77 s (60 k-points) and 2.5 min (18 k-points, spin-polarised, light settings) on 32 vCPUs (AMD EPYC).", "The learned potential PET-OMat, finite-difference Hessian to precondition DFT's relaxation (24 atoms): 16 s on 4 vCPUs (AMD EPYC).", "VASP, optB88-vdW relaxation (24 atoms, 18 k-points, 4 steps): 6.1 min on 32 vCPUs (AMD EPYC).", "VASP, optB88-vdW single point with band energies (24 atoms, 24 k-points, bands at 94 k-points): 3.9 min on 32 vCPUs (AMD EPYC).", "Together these used 7.3 vCPU-hours."]}}